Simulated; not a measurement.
{"formula": "Co3Ni2Rh2", "space_group": "C2/m", "property": "orbital make-up of the electronic states", "method": {"name": "r²SCAN, with Löwdin's projections of the states", "program": "our DFT code", "known_error": "In our tests on 61 crystals, our DFT code and VASP agreed within 0.05 eV on a centre and 1 point on a share nine times in ten, but another choice of orbitals often changes a share by 10 to 60% of itself, and typically moves a centre by 0.1 eV, or by 0.3 for an early metal's d and 0.7 for a metal's p."}, "notes": ["Our DFT code projects the states on free atoms' orbitals, made orthogonal by Löwdin's method, and our own script averages over energy, so counts and shares are approximate.", "A shell's centre is the mean energy of the middle 80% of its filled states, over all its element's atoms, and its marks are the means around their 10% and 90% points. Its count includes its share of the bonds, so a formally empty shell has one too.", "Energies are from the Fermi level, and states are counted down to −12 eV. A shell may have gaps between its marks, so its centre is a mean and needn't be a level. Weight in a distant band can pull a mark far out, and the centre too.", "Densities of states are of both spins, and are converged to about 5%, except beside narrow peaks and in dips. Those at the Fermi level are averaged over about 0.1 eV, so beside a steep edge they take in its tail.", "The rest of the states lies in shells that aren't named, such as most elements' outer s, or in no orbital, as between the atoms. Most metals' empty p shells aren't projected on, so their neighbours' counts and shares take in part of that weight.", "The remaining notes are on the crystal's structure and ground state.", "r²SCAN puts the magnetic metals Cr, Fe and Co too low in energy beside many of their compounds, so one that has been made can seem unstable, most of all where that element is among its competing phases.", "r²SCAN can give a metal moments that are too large, or that the real one lacks, and can choose the wrong order."], "caution": "The crystal's structure or ground state is in some doubt; see the notes after the results.", "structure": {"cell": {"a": 8.045, "b": 3.594, "c": 5.776, "beta": 98.34}, "sites": [["Co", "2a", 0, 0, 0], ["Co", "4i", 0.2859, 0, 0.855], ["Ni", "4i", 0.1465, 0, 0.4286], ["Rh", "4i", 0.427, 0, 0.2785]], "relaxed_in": "r²SCAN", "starting_structure": "a calculated one from the Alexandria database"}, "values": {"filled_shells": {"Co 3d": {"electrons_per_atom": 7.7, "centre_eV": -2.97, "lower_mark_eV": -5.1, "upper_mark_eV": -0.8}, "Ni 3d": {"electrons_per_atom": 8.8, "centre_eV": -2.21, "lower_mark_eV": -4.3, "upper_mark_eV": -0.7}, "Rh 4d": {"electrons_per_atom": 8.4, "centre_eV": -3.21, "lower_mark_eV": -5.4, "upper_mark_eV": -0.9}}, "states_at_the_fermi_level_per_eV_per_atom": 0.83, "mean_states_per_eV_per_atom_in_ranges_from_the_fermi_level": {"−1.5 to 0 eV": 1.4, "−0.3 to 0 eV": 0.87, "0 to 0.3 eV": 1.0, "0 to 1.5 eV": 1.02}, "shares_at_the_fermi_level_percent": {"Co 3d": 46, "Ni 3d": 26, "Rh 4d": 19, "the rest": 9}, "states_at_the_fermi_level_per_eV_per_atom_of_its_element": {"Co 3d": 0.89, "Ni 3d": 0.75, "Rh 4d": 0.56}}, "ground_state": {"method": "r²SCAN", "program": "our DFT code", "energy_above_hull_meV_per_atom": 29, "magnetic_order": "ferromagnetic"}, "notes_on_the_results": {"notes": ["Within 1.5 eV of the Fermi level the density of states, per eV and atom and averaged over about 0.1 eV, is highest (1.99) at −1.25 eV. Within 1.5 eV of the Fermi level it is lowest (0.35) at the upper end of that range.", "The remaining notes are on the crystal's structure and ground state.", "The ground state leaves out spin–orbit coupling, which is strong on Rh, and can change or remove the moments, and with them the order and any gap."]}, "run_times": {"this_property": ["Our DFT code, r²SCAN single point with density of states (7 atoms, 726 k-points, 4,800-point k-mesh for the density of states, spin-polarised): 1.7 min on 16 vCPUs (AMD EPYC)."]}}